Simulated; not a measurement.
{"formula": "Sr2NiBr6", "space_group": "P2_1/c", "property": "electric field gradients and quadrupole couplings", "method": {"name": "r²SCAN+U+rVV10 (U = 2.4 eV on Ni)", "program": "our DFT code", "known_error": "In our tests on 74 crystals, none a known magnet or with a U, 83 quadrupole couplings lay typically 10% from the measured ones, but small ones can be far off, and in four salts with nearly degenerate d orbitals Fe's Mössbauer splittings were mostly 1.6 to 3 times too large."}, "notes": ["The gradients are for atoms at rest. Vzz is the tensor's principal value of largest size. A coupling is the size of eQVzz/h, for the isotope's tabulated quadrupole moment Q (Stone, IAEA, INDC(NDS)-0833, 2021). A site's number counts its element's sites in the structure's order.", "The gradient at Ni is less sure than the known error says. In our repeats of gradients over 0.3 × 10²¹ V/m² that passed our other checks, our DFT code's and VASP's sizes differed by over a quarter at 17 of 48 sites of Ni and 12 of 44 of Ir, against 4% of all others.", "The gradients are those of the magnetic state, whose order, uneven filling of the orbitals or slight distortion can give a site a gradient or an asymmetry that the structure's symmetry forbids. Where it makes a site's atoms differ, the largest is given. An NQR line leaves out the hyperfine field of that order, which would split it.", "The remaining notes are on the crystal's structure and ground state.", "In our tests on five chlorides and bromides, the gap in r²SCAN with a U was up to 1.5 eV too narrow.", "r²SCAN+U+rVV10 can choose the wrong magnetic order, or give one to a crystal that really has none."], "caution": "Some of these results are doubtful; see the notes after them.", "structure": {"cell": {"a": 6.784, "b": 7.745, "c": 11.775, "beta": 124.3}, "sites": [["Sr", "4e", 0.2848, 0.1075, 0.7459], ["Ni", "2a", 0, 0, 0], ["Br", "4e", 0.1411, 0.0211, 0.2492], ["Br", "4e", 0.2156, 0.7007, 0.0519], ["Br", "4e", 0.3695, 0.169, 0.0525]], "relaxed_in": "r²SCAN+U+rVV10 (U = 2.4 eV on Ni)", "starting_structure": "a calculated one from the Alexandria database"}, "values": {"sites": {"Sr": {"Vzz_1e21_V_per_m2": -2.63, "asymmetry": 0.32, "isotope": "87Sr", "quadrupole_coupling_size_MHz": 19.4, "highest_NQR_line_MHz": 3.21}, "Ni": {"Vzz_1e21_V_per_m2": 2.84, "asymmetry": 0.96, "isotope": "61Ni", "quadrupole_coupling_size_MHz": 11.1, "highest_NQR_line_MHz": 6.37}, "Br1": {"Vzz_1e21_V_per_m2": 13.5, "asymmetry": 0.59, "Vzz_axis": "towards a neighbouring Ni", "isotope": "79Br", "quadrupole_coupling_size_MHz": 100, "highest_NQR_line_MHz": 53.1}, "Br2": {"Vzz_1e21_V_per_m2": 13.8, "asymmetry": 0.98, "isotope": "79Br", "quadrupole_coupling_size_MHz": 103, "highest_NQR_line_MHz": 59.4}, "Br3": {"Vzz_1e21_V_per_m2": 10.2, "asymmetry": 0.42, "Vzz_axis": "towards a neighbouring Ni", "isotope": "79Br", "quadrupole_coupling_size_MHz": 76.4, "highest_NQR_line_MHz": 39.3}}}, "ground_state": {"method": "r²SCAN+U+rVV10", "program": "our DFT code", "energy_above_hull_meV_per_atom": 5, "magnetic_order": "antiferromagnetic"}, "notes_on_the_results": {"notes": ["By Löwdin's projections, Br1's p orbital along the axis of Vzz holds 1.76 electrons, and the two across it 1.85 each on average; Br2's p orbital along the axis of Vzz holds 1.77 electrons, and the two across it 1.85 each on average; Br3's p orbital along the axis of Vzz holds 1.78 electrons, and the two across it 1.83 each on average. These counts move charge from anions to cations, so they compare only between sites with like neighbours, and to about 0.03 electron. In our tests an imbalance of under 0.2 electron followed the gradient poorly.", "Where the asymmetry is near 1, Vzz's sign and axis say little."]}, "run_times": {"this_property": ["Our DFT code, r²SCAN+U+rVV10 single point with electric field gradients (18 atoms, 72 k-points, spin-polarised): 74 s on 16 vCPUs (Intel Xeon).", "Our DFT code, r²SCAN+U+rVV10 single point (18 atoms, 72 k-points, spin-polarised): 2.5 min on 16 vCPUs (Intel Xeon).", "Together these used 59 vCPU-minutes."]}}